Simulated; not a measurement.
{"defect": "a dangling bond on Ge, backed by two Ge and one O", "passivant": "Cl", "place": "0.8 Å into the Ge from interface 1, the upper (001) face of Ge under Al₂O₃", "stack": "Al₂O₃ on Ge(001)", "series": ["one dangling bond's passivants (at H102, a dangling bond on Ge, backed by two Ge and one O) in a stack of Al₂O₃ on Ge(001), by the passivant", "Cl on the dangling bonds in a stack of Al₂O₃ on Ge(001)"], "model": "The clean cell has 242 atoms and is 11.4 × 11.4 Å in the plane. It repeats 17 Å of Ge and 13 Å of amorphous Al₂O₃, with no vacuum. The cell is a periodic stack of 17 Å of Ge(001), at its own r²SCAN lattice in the plane, and 13 Å of amorphous Al₂O₃, of about 3.1 g/cm³. The channel's two faces have 25 Ge–O and 4 Ge–H bonds, and 2 Ge–Ge between their own atoms. The film has just enough oxygen to close every shell. The learned potentials NEP89 and PET-MAD melted the film and cooled it over about 140 ps, with restraints that kept the faces' chosen bonds, the layers and a small dipole, and kept it from crystallising. It was chosen from several such quenches for a clean gap and a weak field in the channel, in r²SCAN. r²SCAN made and undid 12 defects in it, to let it settle, and relaxed its atoms and its period. A real interface has many local structures, and this is only one model. ", "method": "Plane-wave PAW DFT in our DFT code, with waves that fade out about a cutoff of 510 eV and end at 561, the one k-point (¼, ¼, ¼) and 0.01 eV of Gaussian smearing. The meta-GGA r²SCAN and the screened hybrid HSE06 each relaxed all the atoms, at a fixed lattice. The learned potential PET-MAD, which knows no charge, relaxed 11 starts of the bare defect and 40 with the passivant, and proposed their forms. Rough neutral single points, and then the relaxed states' orbitals, suggested which charges could be stable with the Fermi level between about -1.6 and 2.5 eV on HSE06's scale below. No charge past ±4 was tried, nor past ±2 in a cell that differs from the clean one only by an O atom or an added H. r²SCAN relaxed the likeliest forms, and any that were built by rule, with the charge +1, 0 or −1 when bare and 0 with the passivant. In each charge that the passivated one held, it also relaxed any new form among the lowest two that another learned potential found from those forms and 32 or more distortions. For the passivated defect that search had two rounds, whose starts and forms are counted together, repeats included. The second had more and other distortions, and handed up to twice as many forms to r²SCAN. HSE06 relaxed the lowest of them, and further starts. Each charge's lowest state was then solved again with a free spin and a search for lower electronic states. A charge counts only if it stays at the defect, and its periodic images are removed by this study's own solution of Komsa and Pasquarello's model for layered dielectrics. The single points are only of the charges that HSE06 holds. So small a cell can't show a shallow level. A layer's band edges are calculated apart, in the same functional on a k-mesh, and lined up by the potential at its inner atoms. They are the bulk material's, and lack a thin layer's confinement, though a monolayer's are those of the lone sheet. A crystal's have r²SCAN's shift from spin–orbit coupling, which nothing else has, and a glass's lie in the tails of its bands. No energy has vibrations or temperature.", "known_errors": "Against 10 measured activation energies of H₂'s reaction with dangling bonds and of the H's loss, with zero-point terms, HSE06 was 0.35 eV off on average (16% of their size). That missed our marks, but beat predicting no change between like cases. The others' mean misses were: HISS 0.36 eV (17%), r²SCAN 0.39 eV (18%). At the Si and Ge of a channel, its barriers counted from H₂ in the gas were on average 0.33 eV too low (21%), and its energies to free an H atom 0.48 eV too high (18%). Some of the measured barriers count from H₂ dissolved in the oxide, which could move that first error by 0.1 eV (6%) either way. Those are all in Si, SiGe, SiC or SiO₂, and no other material's, passivant's or step's energy was checked. r²SCAN's anharmonic X–H stretches were on average 2.6% from 12 measured ones, some of them on free surfaces. That failed our check, as it did no better between like cases than predicting no change. Against 10 measured levels of dangling bonds at Si and SiC under SiO₂, HSE06 was 0.58 eV off on average (28% of the gap). That failed our check, as it did no better between like cases than predicting no change. On Si its +1/0 levels were on average 0.31 eV too low (28%), and its 0/−1 levels 0.13 eV too high (12%). On SiC those of a C adatom over a second-layer C, which may not be the measured centre, were 2.01 eV too high (62%). Against 46 measured levels of main-group defects in bulk crystals, placed in the middle of such stacks' channels, HSE06 gave a value for 43, and was 0.13 eV off on average (7% of the gap). That missed our marks, but beat predicting no change between like cases. Against 24 measured levels of transition metals placed likewise, HSE06 was 0.18 eV off on average (13% of the gap). That passed our check. Against 9 measured levels in insulators, which are less surely assigned, HSE06 gave a value for 7, and was 0.54 eV off on average (8% of the insulator's calculated gap), mostly too low. That missed our marks, but beat predicting no change between like cases. Against 36 measured valence offsets at insulators, HSE06 was 0.73 eV off on average (36% of their size), mostly too low. That missed our marks, but beat predicting no change between like cases. HSE06's isotropic hyperfine couplings were a median of 22% from 9 measured ones. That missed our marks, but beat predicting no change between like cases. This stack's HSE06 barrier for holes from Ge into amorphous Al₂O₃, as a mean over its interfaces, is 0.90 eV (28%) under one laboratory's measurement. A 4×4 k-mesh moved r²SCAN's formation energies of seven defects by up to 0.03 eV (about 1%) in a stack on Si that is 12 Å wide, and a Si vacancy's by 0.18 eV (about 5%) in one of 11 Å. The search for forms had one round unless the method says two, and it can miss a lower one, above all in a glass. After one round, a harder search put some charge over 0.1 eV lower in r²SCAN in 18 of 70 random defects, by 0.55 eV on average (19% of those formation energies) and up to 1.3. After two, a third round did so in 8 of 50 others, by 0.47 eV on average (23% of those formation energies) and up to 1.0. A state with fewer than two unpaired electrons had our DFT code's light search for lower electronic states, and its standard one lowered none of 180 such states. In 139 defects, VASP's r²SCAN levels on the same structures differed by 0.02 eV on average (0.8% of the first layer's HSE06 gap). In 73 cases drawn at random, a wider search from another seed found a passivated form over 0.1 eV lower in r²SCAN for 21, by up to 3.44 eV (74% of its binding energy). In 69 cases, VASP's r²SCAN binding energy on the same structures differed by 0.03 eV on average (0.5%).", "notes": ["The stack was built round an H atom at this site, so a larger passivant may have less room than one that was there as the insulator grew.", "In each charge the search preferred forms in which the passivant stays as a cap on that atom. One with other bonds can be lower.", "Bare: At a level outside the gap of Ge, one of the two charges would in time give its carrier to those bands. It stays at the defect here, since this thin cell's gap is wider or its own atoms hold it.", "With the passivant: No other charge was run, as no form had an orbital at the defect that could take one in that range. This cell can't show a shallow level."], "conventions": "Edges, levels and orbitals count from each functional's own valence edge of Ge, where that layer comes nearest to the bare defect. A built-in field makes that edge vary with depth, which moves any energy that changes the charge. A binding energy is what it takes to remove the passivant, and a reaction energy is negative where passivation gives energy off. An energy at an edge or at mid-gap has the Fermi level there in Ge, and each defect in its lowest held charge. Atoms keep their numbers in the clean stack, added ones follow those, and z runs across the layers. Each near atom is at its periodic image nearest the defect, so a bond may cross the cell's edge. An IAO charge is an atom's charge in our DFT code's intrinsic atomic orbitals.", "band_edges_eV": {"HSE06": {"Ge": {"valence": 0.0, "conduction": 0.67}, "amorphous Al₂O₃": {"valence": -2.28, "conduction": 3.16}}, "HISS": {"Ge": {"valence": 0.0, "conduction": 0.93}, "amorphous Al₂O₃": {"valence": -2.7, "conduction": 3.81}}, "TASK": {"Ge": {"valence": 0.0, "conduction": 0.73}, "amorphous Al₂O₃": {"valence": -1.81, "conduction": 4.3}}, "r²SCAN": {"Ge": {"valence": 0.0, "conduction": 0.26}, "amorphous Al₂O₃": {"valence": -1.65, "conduction": 2.72}}, "G₀W₀ from HSE06, in the bulk crystal, on HSE06's scale, with no like correction to the defect's levels": {"known_error": "G₀W₀'s edges aren't shown to be better than the hybrids'.", "Ge": {"valence": -0.51, "conduction": 0.27}}}, "binding_energy_eV": {"against a free Cl atom": {"with both in charge 0": {"HSE06": 3.21, "HISS": 3.25, "r²SCAN": 3.38}, "at the valence edge": {"HSE06": 3.21, "HISS": 3.25, "r²SCAN": 3.28}, "at mid-gap": {"HSE06": 2.97, "HISS": 3.09, "r²SCAN": 3.15}, "at the conduction edge": {"HSE06": 2.64, "HISS": 2.63, "r²SCAN": 3.02}}}, "reaction_energy_at_mid-gap_eV": {"exchanging atoms with Cl₂ molecules": {"HSE06": -1.67, "HISS": -1.89, "r²SCAN": -1.85}, "from HCl, giving off 1/2 H₂": {"HSE06": -0.69, "HISS": -0.87, "r²SCAN": -0.89}}, "effect on the gap of Ge": {"bare, it has a deep level in the gap; with the passivant, it is neutral across the gap": ["HSE06", "HISS"], "bare, it has the charge −1 across the gap, as a fixed charge or an ionised acceptor; with the passivant, it is neutral across the gap": ["r²SCAN"]}, "lowest_held_charges_as_the_Fermi_level_rises_through_that_gap": {"bare": {"HSE06": ["0", "−1"], "HISS": ["0", "−1"], "TASK": ["−1"], "r²SCAN": ["−1"]}, "passivated": {"HSE06": ["0"], "HISS": ["0"], "r²SCAN": ["0"]}}, "charge_transition_levels_eV": {"bare": {"+1/0": {"HSE06": -0.36, "HISS": -0.29, "TASK": -0.64}, "0/−1": {"HSE06": 0.1, "HISS": 0.31, "TASK": -0.12, "r²SCAN": -0.1}}, "passivated": "No deep level was found."}, "agreement_of_the_functionals": {"spread_of_the_binding_energy_at_mid-gap": "0.18 eV, or 6% of HSE06's binding energy", "all_give_the_reaction_with_the_elements_one_sign": true, "all_give_one_effect_on_the_gap": false}, "bare_at_mid-gap_in_HSE06": [{"charge": "−1", "net_spin_moment_mu_B": 0, "atoms": [{"atom": "Ge91", "bonds_angstrom": {"O99": 2.01, "Ge88": 2.457, "Ge81": 2.457}, "bond_angles_degrees": [98.0, 99.0, 107.8], "iao_charge": 0.19, "iao_charge_in_the_clean_stack": 0.47}], "largest_move_of_a_host_atom_angstrom": {"within 5 Å": 0.41, "beyond": 0.03}, "localised_orbitals": [{"eV": -0.27, "spin": "both", "filling": 1.0, "share_on_the_near_atoms": 0.66, "largest_shares": {"Ge91": 0.29, "Ge88": 0.09, "Ge81": 0.07}}], "included_correction_for_periodic_images_eV": 0.06}], "passivated_in_HSE06": [{"charge": "0", "net_spin_moment_mu_B": 0, "atoms": [{"atom": "Cl243", "bonds_angstrom": {"Ge91": 2.194}, "iao_charge": -0.23}, {"atom": "Ge91", "bonds_angstrom": {"O99": 1.86, "Cl243": 2.194, "Ge88": 2.403, "Ge81": 2.412}, "bond_angles_degrees": [96.6, 102.6, 107.4, 107.6, 110.8, 129.0], "iao_charge": 0.64, "iao_charge_in_the_clean_stack": 0.47}], "new_bonds_angstrom": {"Ge91–Cl243": 2.19}, "largest_move_of_a_host_atom_angstrom": {"within 5 Å": 0.24, "beyond": 0.06}, "included_correction_for_periodic_images_eV": 0.0, "near_atoms_angstrom": {"Ge91": [0.7, 0.6, -0.59], "Cl243": [-0.7, -0.6, 0.59], "O99": [1.69, 1.64, 0.6], "Ge88": [-0.94, 2.03, -1.61], "Ge81": [2.1, -1.08, -1.61], "Al133": [1.21, 1.34, 2.38], "O198": [1.92, -0.32, 2.61], "O182": [-0.34, 0.81, 3.19], "Ge80": [-2.28, 0.41, -2.89], "O223": [0.33, -2.39, 2.86], "Al237": [2.08, -2.25, 2.39], "Al161": [0.1, -0.83, 3.85], "Ge86": [-0.99, -3.76, -1.05], "Ge85": [-3.64, -1.06, -1.42], "Ge92": [3.02, 2.97, -0.05], "Ge94": [-3.18, -2.91, 0.18], "O105": [-2.4, -3.08, 1.86], "Ge75": [0.54, 3.45, -2.91], "Ge76": [3.45, 0.41, -2.99]}}], "higher_forms_with_the_passivant": {"charge 0": {"r²SCAN": [{"eV_higher": 0.28, "net_spin_moment_mu_B": 0, "new_bonds_angstrom": {"Ge91–Cl243": 2.21, "O100–Al199": 2.1}, "broken_bonds_angstrom": {"O101–Al237": 2.75, "O134–Al199": 3.49, "Al161–O198": 2.62}}, {"eV_higher": 1.12, "net_spin_moment_mu_B": 0, "new_bonds_angstrom": {"Ge91–Cl243": 2.16, "O103–Al133": 1.94}, "broken_bonds_angstrom": {"Al133–O182": 3.18, "Al160–O234": 2.87, "Al161–O198": 2.68}}]}}, "run_times": ["r²SCAN relaxation in our DFT code, 7 runs (241 to 242 atoms): 102 to 398 s each on 16 vCPUs (AMD EPYC, Intel Xeon, Intel Xeon Platinum 8488C).", "search of the defect's forms with the learned potential PET-MAD, 3 runs (241 to 242 atoms): 150 to 274 s each on 16 vCPUs (AMD EPYC).", "r²SCAN single point with a search for lower states in our DFT code, 4 runs (241 to 242 atoms): 150 to 757 s each on 16 vCPUs (AMD EPYC, Intel Xeon).", "r²SCAN rough single points on the proposed forms in our DFT code, 3 runs (241 to 242 atoms): 81 to 172 s each on 16 vCPUs (AMD EPYC, Intel Xeon).", "HSE06 relaxation in our DFT code (242 atoms): 231 s on 32 vCPUs (AMD EPYC).", "HSE06 single point with a search for lower states in our DFT code, 2 runs (242 atoms): 47 to 51 s each on one H100.", "HSE06 relaxation in our DFT code, 4 runs (241 to 242 atoms): 19 to 28 s each on one H100.", "HSE06 single point with a search for lower states in our DFT code, 3 runs (241 atoms): 44 to 47 s each on one H200.", "HISS single point with a search for lower states in our DFT code, 2 runs (241 atoms): 62 to 65 s each on one H100.", "HISS single point with a search for lower states in our DFT code, 2 runs (241 to 242 atoms): 70 to 83 s each on one H200.", "TASK single point with a search for lower states in our DFT code, 4 runs (241 to 242 atoms): 160 to 473 s each on 16 vCPUs (AMD EPYC).", "relaxations with a learned potential, and not DFT, 2 runs (242 atoms): 7 to 10 s each on one shared H100.", "r²SCAN relaxation in our DFT code, 3 runs (242 atoms): 12 to 15 s each on one H100.", "HISS single point with a search for lower states in our DFT code (242 atoms): 936 s on 32 vCPUs (AMD EPYC)."]}